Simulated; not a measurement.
{"formula": "BaSc2Si3O10", "space_group": "P2_1/m", "property": "point defect", "of": {"defect": "Si on Sc's site"}, "method": {"name": "HSE06 supercell at one k-point, with the atoms held where r²SCAN left them after a search in PBEsol, and corrected for its size", "program": "VASP 6.6.1, with our DFT code for the band gap and the permittivities, and pydefect 0.10.1 for the correction"}, "notes": ["Charges from +1 to −1 were calculated, in a supercell of 96 atoms whose images lie 9.6 Å apart. There, at one mean-value k-point, away from Γ, VASP relaxed eleven defect structures with PBEsol, and then, with r²SCAN, the best at each charge that the defect held. A relaxation stops, often at its first step in the second functional, once it is predicted to gain under 4 meV more in the first or 8 meV in the second, and that gain is counted. One that runs out of steps may have up to 50 meV left. The size correction (after Kumagai and Oba) uses a static permittivity of 9.6 to 10.5 by axis.", "Only the nearest neighbours are listed, so longer bonds may be left out.", "The remaining notes are on the crystal's structure and ground state.", "The gap in r²SCAN is typically 20 to 30% too narrow, by our tests."], "caution": "Some of these results are doubtful; see the notes after them.", "values": {"host_band_gap_eV": 6.84, "stable_charges": [1, -1], "transition_levels": [{"charges": "+1/-1", "above_valence_band_eV": 4.68, "below_conduction_band_eV": 2.16}]}, "structure": {"cell": {"a": 5.281, "b": 11.948, "c": 6.602, "beta": 107.19}, "sites": [["Ba", "2e", 0.2396, 0.25, 0.4758], ["Sc", "4f", 0.1518, 0.6018, 0.1777], ["Si", "2e", 0.427, 0.25, 0.0121], ["Si", "4f", 0.3028, 0.5537, 0.7104], ["O", "2e", 0.1238, 0.25, 0.8614], ["O", "2e", 0.6539, 0.25, 0.8928], ["O", "4f", 0.102, 0.5424, 0.8577], ["O", "4f", 0.1482, 0.6116, 0.4865], ["O", "4f", 0.4566, 0.0608, 0.6989], ["O", "4f", 0.4587, 0.1424, 0.1686]], "relaxed_in": "r²SCAN", "starting_structure": "a measured one from the Crystallography Open Database"}, "ground_state": {"method": "r²SCAN", "program": "our DFT code", "energy_above_hull_meV_per_atom": 0, "magnetic_order": "none"}, "notes_on_the_results": {"notes": ["VASP then ran HSE06 on three of the defect's structures and on the perfect cell, with the atoms held. Those are the states that were stable in r²SCAN or might become so, and the hybrid hasn't tested any other charge. The valence-band top is the perfect cell's highest level, moved by r²SCAN's step from its k-point to the true top, and the gap of 6.8 eV is HSE06's by our DFT code.", "As the Fermi level rises through the gap, the defect's charge goes from +1 to −1. (+1/−1) lies 4.68 eV above the valence-band top and 2.16 eV below the conduction-band bottom. It takes more than one electron at once (negative U), and there the charge 0 lies 0.12 eV higher.", "Counting from the valence-band top, the study from r²SCAN's energies, in the same gap, has (+1/−1) at 4.72 eV.", "At a charge of +1, it has 6 O at 1.75 to 1.94 Å, where Sc had 6 O at 2.05 to 2.26 Å. At a charge of −1, it has 3 O at 1.80 to 2.02 Å, where Sc had 6 O at 2.05 to 2.26 Å (of which 3 O are now 2.75 to 2.97 Å away), and lies 0.4 Å off the site.", "HSE06 often makes so wide a gap too narrow, by a few tenths of an eV or, in the widest, by over 2 eV, so levels may lie further from one edge or both than is given, and one just inside the true gap may be missed."], "on_the_method": {"known_error": "This sort of defect wasn't checked systematically, but donors' levels deeper than 0.1 eV were 0.3 eV from measured ones on average, and anion vacancies' 0.5 eV."}}, "run_times": {"this_property": ["Our DFT code, r²SCAN single point (32 atoms, 24 k-points): 22 s on 4 vCPUs (AMD EPYC).", "Our DFT code, HSE06 single point with band energies (32 atoms, 12 k-points, bands at 3 k-points): 1.8 min on 16 vCPUs (AMD EPYC).", "Our DFT code, r²SCAN single point with band energies (32 atoms, 48 k-points, bands at 4 k-points): 25 s on 16 vCPUs (AMD EPYC).", "Our DFT code, r²SCAN DFPT Γ-point phonons, permittivity and Born charges with their ground state (32 atoms, 24 k-points, further k-points of its own for the field's response): 81 s on 16 vCPUs (AMD EPYC).", "pydefect, finite-size charge corrections, 12 runs: 2 to 3 s each on 4 vCPUs, summing to 26 s.", "Its runs, timed or not, include those on the perfect crystal, and the semilocal search for the defect's structures."]}}